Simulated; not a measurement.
{"formula": "Ag2ScGaSe4", "space_group": "I-4", "property": "spin–orbit splittings at the band edges", "method": {"name": "r²SCAN with spin–orbit coupling", "program": "dft", "known_error": "In our tests on 11 semiconductors with no atom heavier than tellurium, r²SCAN's split-off energies were typically 5% under the measured ones (in Carrier and Wei, arXiv:cond-mat/0403409), while its gaps are usually too narrow, and its spin splittings have had only one test against measurement (Sakano et al., arXiv:1205.3005)."}, "notes": ["The bands, and so the gap, were made self-consistent with spin–orbit coupling, with no atom moved.", "Coordinates of k are in the reciprocal axes of the conventional cell.", "The remaining notes are on the crystal's structure and ground state.", "r²SCAN+rVV10 puts Cu's and Ag's filled d levels too high, so such a compound's gap is typically 0.6 to 1.1 eV too narrow, and can close."], "structure": {"cell": {"a": 5.967, "c": 11.615}, "sites": [["Ag", "2a", 0, 0, 0], ["Ag", "2c", 0, 0.5, 0.25], ["Sc", "2b", 0, 0, 0.5], ["Ga", "2d", 0, 0.5, 0.75], ["Se", "8g", 0.2278, 0.263, 0.63]], "relaxed_in": "r²SCAN+rVV10", "starting_structure": "a calculated one from the Alexandria database"}, "values": {"r²SCAN_gap_without_the_coupling_eV": 1.8, "r²SCAN_gap_with_the_coupling_eV": 1.78, "valence_top_at": "near k = (0.33, 0.04, 0.04)", "conduction_bottom_at": "zone-boundary point k = (0, 0, 1)", "valence_spin_splitting_meV": 41, "conduction_spin_splitting_meV": 0, "conduction_spin_splitting_coefficient_α_eV_Å": "under 0.05"}, "ground_state": {"method": "r²SCAN+rVV10", "program": "dft", "energy_above_hull_meV_per_atom": 101, "magnetic_order": "none"}, "notes_on_the_results": {"notes": ["Without the coupling, neither edge is a threefold level that lies clear of the other bands, so no split-off energy is given.", "Spins at the valence edge: the band's two branches lie 41 meV apart. The edge is a valley away from the k-points at which time reversal makes them meet, so it has no linear coefficient. Of such points the band comes nearest to the edge at the zone-boundary point k = (0.5, 0.5, 0), 79 meV lower, near which its branches part by 2αk, with α of 0.10 eV Å roughly along [1 1 0] and under 0.05 across it.", "Spins at the conduction edge: the band's two branches lie within 1 meV of each other. Near the zone-boundary point k = (0, 0, 1) they have no splitting that is linear in k, or one with a coefficient under 0.05 eV Å. The fit gives about 0.006, which is too small to be resolved here."]}, "run_times": {"this_property": ["r²SCAN single point, 2 runs (8 atoms): 7 s (4×4×4 k-mesh) and 14 s (200 k-points) on 4 vCPUs (AMD EPYC).", "r²SCAN single point with band energies, 3 runs (8 atoms, 4×4×4 k-mesh): from 13 s (bands at 26 k-points) to 20 s (bands at 63 k-points) on 4 vCPUs (AMD EPYC), summing to 46 s.", "r²SCAN+SOC single point with band energies (8 atoms, 4×4×4 k-mesh, with a search for the band edges over many further k-points): 19 s on 16 vCPUs (AMD EPYC).", "Together these used 9.5 vCPU-minutes."]}}